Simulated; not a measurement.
{"formula": "YRh2Ge2", "space_group": "I4/mmm", "property": "core-level shift in X-ray photoemission", "of": {"line": "Rh 3d", "reference": "rhodium, in space group 225"}, "method": {"name": "r²SCAN without spin–orbit coupling, with a core electron lifted to the Fermi level on one atom in a supercell of 40 atoms, and the valence electrons relaxed (ΔSCF). Our own script subtracts the reference crystal's result", "program": "VASP 6.6.1", "known_error": "In our tests on 43 lines of metals it missed the measured shifts by 0.3 eV on average, and Pd's and Pt's in intermetallics were about 0.6 too high."}, "notes": ["A positive shift is a higher binding energy than the reference's. The initial-state part is from the level's depth in the ground state, and the screening part is positive where the hole is screened less well than in the reference. Satellites, vibrations and surfaces are left out.", "The level's depth is from the crystal's own cell, and the screening part from two runs of the supercell with the same settings, with the hole and without. There the hole's atom is a species of its own, and the others may have softer PAW files.", "The reference was calculated at its measured structure."], "values": {"binding_energy_from_the_fermi_level_eV": 307.34, "binding_energy_shift_eV": 0.14, "initial_state_part_eV": -0.12, "screening_part_eV": 0.27, "counted_from": "the Fermi level", "reference_counted_from": "the Fermi level"}, "structure": {"cell": {"a": 4.109, "c": 10.304}, "sites": [["Y", "2a", 0, 0, 0], ["Rh", "4d", 0, 0.5, 0.25], ["Ge", "4e", 0, 0, 0.3779]], "relaxed_in": "r²SCAN", "starting_structure": "a measured one from the Crystallography Open Database"}, "ground_state": {"method": "r²SCAN", "program": "our DFT code", "energy_above_hull_meV_per_atom": 0, "magnetic_order": "none"}, "run_times": {"this_property": ["VASP, r²SCAN ground state with its core levels, 2 runs: 19 s (1 atom, 25×25×25 k-mesh) and 77 s (5 atoms, 972 k-points) on 16 vCPUs (AMD EPYC).", "VASP, r²SCAN ΔSCF core-level binding energy from a ground state and a core-hole run, 2 runs: 6.3 min (40 atoms, 32 k-points) and 7.0 min (27 atoms, 4×4×4 k-mesh) on 16 vCPUs.", "Together these used 4.0 vCPU-hours.", "Its runs, timed or not, include those on its reference."]}}